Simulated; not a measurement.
{"formula": "BaCaNiF6", "space_group": "P-31c", "property": "refractive index and optical absorption", "method": {"name": "r²SCAN+U by independent particles, moved to HSE06's gap, without excitons, local fields, phonons or spin–orbit coupling", "program": "dft", "known_error": "We have no test on magnets, and in our tests on 54 other crystals with direct gaps over 1.2 eV, it missed the refractive index measured below the gap by 3% on average."}, "notes": ["In a magnet one shift for all transitions is crude, and those within an ion's own shell, which colour many such crystals, are missing.", "The onsets share the error of HSE06's gap. In our tests on 44 magnetic insulators of 3d metals, HSE06 missed the measured gap, mostly an edge of absorption, by 0.7 eV on average, and was usually too wide.", "Coordinates of k are in the reciprocal axes of the conventional cell.", "The remaining notes are on the crystal's structure and ground state.", "In our tests on five chlorides and bromides, the gap in r²SCAN with a U was up to 1.5 eV too narrow. We have tested no fluoride, whose gap may be several eV too narrow.", "r²SCAN+U can choose the wrong magnetic order, or give one to a crystal that really has none."], "caution": "Some of these results are doubtful; see the notes after them.", "values": {"refractive_index_at_long_wavelengths": 1.46, "electronic_permittivity": 2.12, "refractive_index_at_589_nm": 1.47, "refractive_index_at_589_nm_by_polarisation": {"across c": 1.47, "along c": 1.46}, "birefringence_at_long_wavelengths": 0.006, "birefringence_at_589_nm": 0.007, "abbe_number": 83, "onset_of_direct_absorption_at_1_per_μm_eV": 8.1, "onset_above_band_gap_eV": 1.5, "onset_of_direct_absorption_at_10_per_μm_eV": 8.29, "direct_absorption_at_589_nm_per_μm": 0, "efficiency_of_an_ideal_solar_cell_0.5_μm_thick_by_direct_absorption_percent": 0.0}, "structure": {"cell": {"a": 5.627, "c": 11.03}, "sites": [["Ba", "2b", 0, 0, 0], ["Ca", "2c", "1/3", "2/3", 0.25], ["Ni", "2d", "2/3", "1/3", 0.25], ["F", "12i", 0.03, 0.3807, 0.6457]], "relaxed_in": "r²SCAN+U (U = 2.4 eV on Ni)", "starting_structure": "a calculated one from the Alexandria database"}, "ground_state": {"method": "r²SCAN+U", "program": "dft", "energy_above_hull_meV_per_atom": 75, "magnetic_order": "ferromagnetic", "kind_of_order_is_decided_in_this_method": false}, "notes_on_the_results": {"notes": ["Every transition is moved up by 1.08 eV, which makes the least direct gap 6.60 eV, as in HSE06. That is also its band gap, to within 0.02 eV.", "The transition across r²SCAN+U's least direct gap, at a point near k = (0.25, 0.25, 0.5), is forbidden or nearly so: its Kane energy 2|p|²/m is under 0.01 eV. No transition at that point up to 3.0 eV higher has a mean Kane energy of 1 eV.", "Direct absorption that is under 1 per μm, but can still matter in a thick piece, begins at the least direct gap of 6.60 eV.", "Some polarisation reaches 1 per μm at 6.63 eV, but from 6.68 to 8.08 eV none does, and only at 8.11 eV do they all. By axis, it is first reached at 8.09 eV across c and 6.63 eV along c. In between, the strongest absorption falls back to 0.00 per μm, at 6.92 eV.", "Up to 14 eV, the mean ε₂, smoothed, has peaks of 0.77 at 8.4 eV, 1.4 at 9.6 eV, 2.1 at 12.2 eV and 2.1 at 13.3 eV.", "A weaker band lies below the main absorption, and the onset at 1 per μm may be either's.", "The remaining notes are on the crystal's structure and ground state.", "The magnetic order is undecided, since the lowest states are too close to rank with confidence."]}, "run_times": {"this_property": ["HSE06 single point with band energies (18 atoms, 32 k-points, bands at 2 k-points, spin-polarised): 51 s on 16 vCPUs (AMD EPYC).", "r²SCAN+U single point with independent-particle optics, 2 runs (18 atoms, 196 k-points, spin-polarised): 31 s (1 k-point for the optics, 71 empty bands) and 12 min (96 empty bands) on 16 vCPUs (AMD EPYC).", "Together these used 3.6 vCPU-hours."]}}